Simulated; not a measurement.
{"formula": "BaGa2Si2O8", "space_group": "C2/c", "property": "relaxed structure and ground state", "method": {"name": "r²SCAN0", "program": "dft", "in_general": "The crystal is relaxed with density functional theory in a plane-wave PAW code, using r²SCAN0, a hybrid of r²SCAN with a quarter of exact exchange, with spin. DFT starts from a learned potential's guess (PET-MAD or PET-OMat) where that lies near the starting structure, and from the starting structure too where the guess goes far. A few collinear magnetic orders are tried wherever a moment survives, and the relaxation keeps the starting symmetry unless such an order lowers it. All this is at 0 K, for perfectly ordered crystals, without zero-point energy, spin–orbit coupling, a Hubbard U or long-range dispersion forces. Here r²SCAN relaxes each crystal first and searches its magnetic orders. r²SCAN0 then relaxes it again on a coarser k-mesh, and its energy is corrected to the usual mesh by the change that r²SCAN shows between the two. In HSE06, where we tested it, that leaves an error of about 2 meV per atom in an insulator, and up to 20 in a metal. Where both functionals give a crystal no moments and a gap of over 0.15 eV, and r²SCAN shows that the coarser mesh displaces its structure, that is corrected in the same way."}, "structure": {"cell": {"a": 13.438, "b": 13.194, "c": 8.716, "beta": 100.84}, "sites": [["Ba", "8f", 0.1862, 0.2502, 0.2158], ["Ga", "8f", 0.0764, 0.1244, 0.5343], ["Ga", "8f", 0.1304, 0.4337, 0.8868], ["Si", "8f", 0.0766, 0.3622, 0.5208], ["Si", "8f", 0.1442, 0.0708, 0.9048], ["O", "8f", 0.0446, 0.3679, 0.9917], ["O", "8f", 0.0599, 0.1174, 0.9955], ["O", "8f", 0.1074, 0.2499, 0.4699], ["O", "8f", 0.116, 0.4315, 0.3914], ["O", "8f", 0.1351, 0.0505, 0.4002], ["O", "8f", 0.1364, 0.3838, 0.6957], ["O", "8f", 0.1419, 0.1181, 0.7342], ["O", "8f", 0.2496, 0.1158, 0.0044]], "relaxed_in": "r²SCAN0", "starting_structure": "a measured one from the Crystallography Open Database", "before_relaxation": {"space_group": "C2/c", "cell": {"a": 13.468, "b": 13.212, "c": 8.726, "beta": 100.88}, "sites": [["Ba", "8f", 0.1848, 0.2497, 0.2153], ["Ga", "8f", 0.0763, 0.1245, 0.5335], ["Ga", "8f", 0.1311, 0.4343, 0.8858], ["Si", "8f", 0.0763, 0.3628, 0.5206], ["Si", "8f", 0.144, 0.0694, 0.9024], ["O", "8f", 0.0448, 0.3687, 0.9911], ["O", "8f", 0.0597, 0.1175, 0.9943], ["O", "8f", 0.1061, 0.2502, 0.4688], ["O", "8f", 0.1159, 0.4308, 0.3897], ["O", "8f", 0.1349, 0.0521, 0.398], ["O", "8f", 0.1383, 0.3838, 0.6954], ["O", "8f", 0.1434, 0.1179, 0.7317], ["O", "8f", 0.2499, 0.1159, 0.0041]]}}, "values": {"volume_Å3_per_atom": 14.59, "density_g_per_cm3": 4.03, "formation_energy_eV_per_atom": -2.851, "band_gap_eV": 7.18, "least_direct_gap_eV": 7.2, "magnetic_order": "none"}, "measured": ["Measured at an unlisted temperature: a = 13.468 Å, b = 13.212 Å, c = 8.726 Å and β = 100.88° (Kroll et al., Acta Crystallographica B 34, 359, 1978; COD 2106371). The relaxed volume is 0.5% smaller. In the measured cell, the relaxed fractional coordinates put every atom within 0.04 Å of its measured place."], "notes_on_the_results": {"notes": ["Relaxed BaGa₂Si₂O₈: space group C2/c, 52 atoms in the primitive cell, 14.59 Å³ per atom, 4.03 g/cm³", "Neighbours: Ba has 9 O at 2.63 to 3.23 Å [1 more O at 3.51 Å]. Ga1 and Ga2 have 4 O at 1.79 to 1.83 Å [GaO₄ tetrahedron, angles 98 to 116°]. Si1 and Si2 have 4 O at 1.60 to 1.63 Å [SiO₄ tetrahedron, angles 101 to 116°]. O1, O2, O3 and O7 have 1 Si at 1.61 to 1.62 Å, 1 Ga at 1.80 to 1.82 Å (Si–O–Ga 131 to 147°) and 1 Ba at 2.63 to 2.91 Å. O4, O5 and O6 have 1 Si at 1.60 to 1.62 Å, 1 Ga at 1.79 to 1.81 Å (Si–O–Ga 124 to 147°) and 1 Ba at 2.95 to 3.23 Å. O8 has 1 Si at 1.63 Å, 1 Ga at 1.83 Å (Si–O–Ga 138°) and 2 Ba at 2.80 and 2.86 Å. The shortest Ga–Si distance is 3.02 Å, Ba–Si 3.56 Å, Ba–Ga 3.69 Å and Ga–Ga 3.85 Å.", "Formation energy: −2.851 eV per atom, from bcc Ba (space group Im-3m), α-Ga (space group Cmce), Si (space group Fd-3m) and O₂ molecules.", "Magnetism: no moments.", "r²SCAN had relaxed the crystal to 14.77 Å³ per atom.", "Band gap (r²SCAN0): 7.18 eV, indirect, from the zone-boundary point k = (1, 0, 0) to Γ. The least direct gap is 7.20 eV, at Γ. On this structure r²SCAN's gap is 4.91 eV, and its least direct gap is 4.93 eV. Here k is in the reciprocal axes of the conventional cell."]}, "run_times": {"this_calculation": ["The learned potential PET-MAD, first guess at the structure, which DFT may not use (52 atoms): 23 s on 4 vCPUs (AMD EPYC).", "r²SCAN single point, 3 runs (52 atoms): from 25 s (18 k-points, spin-polarised) to 29 s (60 k-points) on 16 vCPUs, summing to 79 s.", "r²SCAN single point (52 atoms, 9 k-points): 13 s on 4 vCPUs (AMD EPYC).", "r²SCAN relaxation (52 atoms, 18 k-points, 5 steps): 21 s on 16 vCPUs (Intel Xeon).", "r²SCAN0 relaxation (52 atoms, 9 k-points, 5 steps): 74 s on 16 vCPUs (AMD EPYC).", "r²SCAN single point with band energies, 2 runs (52 atoms, 18 k-points): 20 s (bands at 19 k-points) and 66 s (bands at 58 k-points) on 16 vCPUs.", "r²SCAN0 single point (52 atoms, 8 k-points): 29 s on 32 vCPUs (Intel Xeon).", "Together these used 87 vCPU-minutes."]}}